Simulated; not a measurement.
{"formula": "CoPt2Sn4", "space_group": "R-3m", "property": "orbital make-up of the electronic states", "method": {"name": "r²SCAN, with Löwdin's projections of the states", "program": "our DFT code", "known_error": "In our tests on 61 crystals, our DFT code and VASP agreed within 0.05 eV on a centre and 1 point on a share nine times in ten, but another choice of orbitals often changes a share by 10 to 60% of itself, and typically moves a centre by 0.1 eV, or by 0.3 for an early metal's d and 0.7 for a metal's p."}, "notes": ["Our DFT code projects the states on free atoms' orbitals, made orthogonal by Löwdin's method, and our own script averages over energy, so counts and shares are approximate.", "A shell's centre is the mean energy of the middle 80% of its filled states, over all its element's atoms, and its marks are the means around their 10% and 90% points. Its count includes its share of the bonds, so a formally empty shell has one too.", "Energies are from the Fermi level, and states are counted down to −12 eV, or −17 for Sn 5s and Sn 5p. A shell may have gaps between its marks, so its centre is a mean and needn't be a level. Weight in a distant band can pull a mark far out, and the centre too.", "Densities of states are of both spins, and are converged to about 5%, except beside narrow peaks and in dips. Those at the Fermi level are averaged over about 0.1 eV, so beside a steep edge they take in its tail.", "The rest of the states lies in shells that aren't named, such as most elements' outer s, or in no orbital, as between the atoms. Most metals' empty p shells aren't projected on, so their neighbours' counts and shares take in part of that weight.", "These states are calculated without spin–orbit coupling, which would split Pt 5d and Sn 5p.", "The remaining notes are on the crystal's structure and ground state.", "r²SCAN puts the magnetic metals Cr, Fe and Co too low in energy beside many of their compounds, so one that has been made can seem unstable, most of all where that element is among its competing phases.", "r²SCAN can give a metal moments that are too large, or that the real one lacks, and can choose the wrong order."], "caution": "The crystal's structure or ground state is in some doubt; see the notes after the results.", "structure": {"cell": {"a": 4.29, "c": 27.047}, "sites": [["Co", "3a", 0, 0, 0], ["Pt", "6c", 0, 0, 0.094], ["Sn", "6c", 0, 0, 0.2012], ["Sn", "6c", 0, 0, 0.3761]], "relaxed_in": "r²SCAN", "starting_structure": "a calculated one from the Alexandria database"}, "values": {"filled_shells": {"Co 3d": {"electrons_per_atom": 7.8, "centre_eV": -2.13, "lower_mark_eV": -4.2, "upper_mark_eV": -0.7}, "Pt 5d": {"electrons_per_atom": 9.0, "centre_eV": -4.05, "lower_mark_eV": -5.8, "upper_mark_eV": -2.2}, "Sn 5s": {"electrons_per_atom": 1.5, "centre_eV": -7.6, "lower_mark_eV": -10.3, "upper_mark_eV": -2.2}, "Sn 5p": {"electrons_per_atom": 2.6, "centre_eV": -3.77, "lower_mark_eV": -8.0, "upper_mark_eV": -0.9}}, "states_at_the_fermi_level_per_eV_per_atom": 0.33, "mean_states_per_eV_per_atom_in_ranges_from_the_fermi_level": {"−1.5 to 0 eV": 0.61, "−0.3 to 0 eV": 0.29, "0 to 0.3 eV": 0.43, "0 to 1.5 eV": 0.44}, "shares_at_the_fermi_level_percent": {"Sn 5p": 36, "Co 3d": 33, "Pt 5d": 15, "Sn 5s": 9, "the rest": 6}, "states_at_the_fermi_level_per_eV_per_atom_of_its_element": {"Co 3d": 0.76, "Pt 5d": 0.18, "Sn 5s": 0.053, "Sn 5p": 0.21}}, "ground_state": {"method": "r²SCAN", "program": "our DFT code", "energy_above_hull_meV_per_atom": 57, "magnetic_order": "antiferromagnetic"}, "notes_on_the_results": {"notes": ["Within 1.5 eV of the Fermi level the density of states, per eV and atom and averaged over about 0.1 eV, is highest (0.93) at −1.10 eV. Within 1.5 eV of the Fermi level it is lowest (0.28) at −0.20 eV.", "The remaining notes are on the crystal's structure and ground state.", "In its magnetic order, a distortion shifts atoms by up to 0.01 Å, which is averaged out in the structure that is given."]}, "run_times": {"this_property": ["Our DFT code, r²SCAN single point with density of states (14 atoms, 405 k-points, 2,304-point k-mesh for the density of states, spin-polarised): 2.9 min on 16 vCPUs (AMD EPYC)."]}}